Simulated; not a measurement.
{"formula": "HfS2", "space_group": "P-3m1", "property": "point defect", "of": {"defect": "N on S's site"}, "method": {"name": "r²SCAN+rVV10 supercell at one k-point, searched from several starting structures in PBEsol, corrected for its size, and set against HSE06's band edges", "program": "VASP 6.6.1, with our DFT code for the band edges and the permittivity, and pydefect 0.10.1 for the correction", "known_error": "Twenty-four acceptors' levels were 0.26 eV from measured ones on average, and mostly too deep; formation energies were 0.5 eV off for Schottky and Frenkel pairs, nearly all in halides, and a like calculation of neutral oxygen vacancies was 0.8 eV off."}, "notes": ["Charges from +1 to −1 were calculated, in a supercell of 54 atoms whose images lie 10.9 Å apart. There, at one mean-value k-point, away from Γ, VASP relaxed eight defect structures with PBEsol, and then, with r²SCAN+rVV10, the best at each charge that the defect held. A relaxation stops, often at its first step in the second functional, once it is predicted to gain under 4 meV more in the first or 8 meV in the second, and that gain is counted. One that runs out of steps may have up to 50 meV left. The size correction (after Kumagai and Oba) uses a static permittivity of 5 to 36 by axis.", "N₂ is taken as no richer than at 1000 K and 1 bar, and all else is at 0 K.", "Only the nearest neighbours are listed, so longer bonds may be left out.", "The remaining notes are on the crystal's structure and ground state.", "A crystal with this formula and space group has been made, but this one began from another, predicted structure, and needn't have the same arrangement of atoms.", "The gap in r²SCAN+rVV10 is typically 20 to 30% too narrow, by our tests."], "caution": "The crystal's structure or ground state is in some doubt; see the notes after the results.", "structure": {"cell": {"a": 3.63, "c": 5.88}, "sites": [["Hf", "1a", 0, 0, 0], ["S", "2d", "1/3", "2/3", 0.2446]], "relaxed_in": "r²SCAN+rVV10", "starting_structure": "a guess, made by putting other elements into another crystal's structure, and relaxing or resizing it with learned potentials"}, "values": {"host_band_gap_eV": 1.86, "stable_charges": [0, -1], "transition_levels": [{"charges": "0/-1", "above_valence_band_eV": 0.03, "below_conduction_band_eV": 1.83, "kind": "shallow acceptor"}], "formation_energy_with_fermi_level_at_valence_band_top_eV": {"+1": 2.32, "0": 1.98, "-1": 2.01}, "formation_energy_with_fermi_level_in_mid_gap_eV": 1.08, "growth_for_these_energies": {"favours_the_defect": "most", "chemical_potentials_from_elements_at_0_K_eV": {"N": -1.03, "S": -0.88}, "in_equilibrium_with": ["N₂ gas at 1000 K and 1 bar", "solid Hf₂N₂S (structure by analogy)"]}}, "ground_state": {"method": "r²SCAN+rVV10", "program": "our DFT code", "energy_above_hull_meV_per_atom": 0, "magnetic_order": "none"}, "notes_on_the_results": {"notes": ["Aligned by the mean electrostatic potential, HSE06's valence-band top lies 0.30 eV below r²SCAN+rVV10's, and its conduction-band bottom 0.20 eV above r²SCAN+rVV10's, whose gap is 1.35 eV with the supercell's settings. These values leave out spin–orbit coupling, which hardly changes the ground state's gap. Unless it is said below, a deep level stays put while those edges move, so its depth changes by that edge's shift.", "The level (0/−1) is shallow: no deeper state of its hole was found by a search that began in PBEsol, and a hydrogen-like model with a calculated band mass of 0.79 free-electron masses binds it by roughly 0.03 eV. No positive state was found to be stable in the gap (though the crossing (+1/−1) lies only 0.15 eV inside the valence band).", "At a charge of −1, it has 3 Hf at 2.04 Å, where S had 3 Hf at 2.54 Å, and lies 0.7 Å off the site.", "At a charge of +1 it or the atoms near it can rearrange, but the best such structure that was found misses being stable by 0.34 eV where it comes nearest: it has 1 S at 1.85 Å and 3 Hf at 2.09 to 2.45 Å, where S had 3 Hf at 2.54 Å, and lies 1.4 Å off the site.", "The remaining notes are on the crystal's structure and ground state.", "The crystal's relaxation began in space group P-3m1 with 9 atoms in the primitive cell, and ended within 0.03 Å of a smaller cell in that group.", "Only estimates put some other structures of this formula higher, so one may still be lower. They rest on stored DFT results in our DFT code's r²SCAN, shifted by a fit to the scale of our DFT code's r²SCAN+rVV10. Only the shift depends on structures that a learned potential relaxed."]}, "run_times": {"this_property": ["Our DFT code, r²SCAN single point, 2 runs (3 atoms): 4 s (196 k-points) and 5 s (700 k-points) on 4 vCPUs (AMD EPYC).", "Our DFT code, r²SCAN single point with band energies, 3 runs (3 atoms): from 6 s (196 k-points, bands at 119 k-points) to 6 s (320 k-points, bands at 4 k-points) on 4 vCPUs (AMD EPYC), summing to 18 s.", "Our DFT code, HSE06 single point with band energies (3 atoms, 288 k-points, bands at 4 k-points): 49 s on 16 vCPUs (Intel Xeon).", "Our DFT code, r²SCAN DFPT Γ-point phonons, permittivity and Born charges with their ground state (3 atoms, 288 k-points, further k-points of its own for the field's response): 27 s on 4 vCPUs (AMD EPYC).", "pydefect, finite-size charge corrections, 14 runs: 2 to 3 s each on 4 vCPUs, summing to 37 s.", "Its runs, timed or not, include those on the perfect crystal, and any on an element, but not those behind its hull of competing phases."]}}